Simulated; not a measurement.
{"formula": "Cd4Al6MoO16", "space_group": "I-43m", "property": "Pockels effect", "method": {"name": "r²SCAN perturbation theory for χ⁽²⁾, the Raman tensors, the Born charges and the vibrations at Γ, in a clamped cell at 0 K and at low optical frequency", "program": "The DFT code, with our own scripts for combining those by Veithen, Gonze and Ghosez's formula", "known_error": "In our tests on ten bulk crystals with gaps over 1.5 eV in r²SCAN, a main entry was typically 16% from the measured one and 0.6 to 1.3 times it, but three or four times off against films of AlN and GaN, and other entries were rougher."}, "notes": ["r is in Voigt's notation, with x, y and z along a, b and c. Symmetry gives the entries that aren't listed, and all change sign in the inverted crystal.", "Each largest value is over all polarisations of the light and directions of the field. The field's sense, which isn't given, is the one that makes r positive, and its parts' signs follow that.", "A field E changes the refractive index n by −n³rE/2.", "A direction in square brackets is a lattice vector's.", "The remaining notes are on the crystal's structure and ground state.", "In a wide-gap oxide of Ti, V, Nb, Ta, Mo or W, the gap in r²SCAN is typically 0 to 15% below the measured edge of absorption, by our tests."], "structure": {"cell": {"a": 9.209}, "sites": [["Cd", "8c", 0.2504, 0.2504, 0.2504], ["Al", "12d", 0.25, 0.5, 0], ["Mo", "2a", 0, 0, 0], ["O", "8c", 0.1105, 0.1105, 0.1105], ["O", "24g", 0.1444, 0.1444, 0.5658]], "relaxed_in": "r²SCAN", "starting_structure": "a calculated one from the Materials Cloud three-dimensional crystals database, as copied in the data set Massive Atomic Diversity"}, "values": {"largest_r_pm_per_V": 0.1, "largest_n3r_pm_per_V": 0.49, "largest_n3r_over_the_permittivity_along_the_field_pm_per_V": 0.07, "of_the_largest_r": {"light_polarised": "along [111]", "field": "along [111]", "electrons_part_pm_per_V": 0.34, "ions_part_pm_per_V": -0.24, "clamped_permittivity_along_the_field": 6.63, "vibrations_that_give_most": [{"frequency_cm-1": 132, "part_pm_per_V": -0.32, "kinetic_energy": "45% on O, 33% on Cd and 22% on Al"}, {"frequency_cm-1": 877, "part_pm_per_V": -0.26, "kinetic_energy": "81% on O and 17% on Mo"}, {"frequency_cm-1": 50, "part_pm_per_V": -0.23, "kinetic_energy": "61% on Cd, 18% on Mo and 15% on O"}]}, "r_pm_per_V": {"r41": -0.08}, "electrons_parts_pm_per_V": {"r41": -0.29}, "ions_parts_pm_per_V": {"r41": 0.21}, "refractive_index": 1.725}, "ground_state": {"method": "r²SCAN", "program": "dft", "energy_above_hull_meV_per_atom": 39, "magnetic_order": "none"}, "notes_on_the_results": {"notes": ["The electrons' response keeps r²SCAN's own gap, which is about 3.6 eV on its k-mesh, though a mesh can miss the band edges. The cell is clamped, as above its acoustic resonances, so the part that a piezoelectric strain adds is left out.", "An assumed error of 0.06 eV/Å² in the force constants could change the largest r by about 0.05 pm/V.", "The product n³r is largest for about the same light and field as r.", "The ratio of n³r to the clamped permittivity along the field is largest for about the same light and field as r."]}, "run_times": {"this_property": ["r²SCAN DFPT Raman tensors and χ⁽²⁾ with their ground state (27 atoms, 2×2×2 k-mesh, 3×3×3 k-mesh for the density and further k-points of its own for the field's response): 68 s on 16 vCPUs (Intel Xeon).", "r²SCAN DFPT Γ-point phonons, permittivity and Born charges with their ground state (27 atoms, 3×3×3 k-mesh, further k-points of its own for the field's response): 53 s on 16 vCPUs (AMD EPYC).", "Together these used 32 vCPU-minutes."]}}